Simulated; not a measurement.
{"formula": "ZnIn2O4", "space_group": "Fd-3m", "property": "point defect", "of": {"defect": "Mn on Zn's site"}, "method": {"name": "HSE06 supercell at one k-point, with the atoms held where r²SCAN left them after a search in PBEsol, and corrected for its size", "program": "VASP 6.6.1, with our DFT code for the band gap and the permittivities, and pydefect 0.10.1 for the correction", "known_error": "Twelve levels of V to Ni in five semiconductors, none an oxide or halide, lay 0.2 eV too near the valence band on average and up to 0.75."}, "notes": ["VASP then ran HSE06 on five of the defect's structures and on the perfect cell, with the atoms held. Those are the states that were stable in r²SCAN or might become so, with any other spin that lay lowest in PBEsol but that neither of the two could hold, and the hybrid hasn't tested any other charge. The valence-band top is the perfect cell's highest level, moved by r²SCAN's step from its k-point to the true top, and the gap of 3.0 eV is HSE06's by our DFT code.", "Where Mn has a partly filled d or f shell, its levels are less sure, since its structures and spins come from semilocal functionals, and a hybrid too can misplace such a shell.", "Only the nearest neighbours are listed, so longer bonds may be left out.", "The remaining notes are on the crystal's structure and ground state.", "The gap of an oxide of Zn, Cd, In or tetravalent Sn in r²SCAN is often half the real one."], "caution": "Some of these results are doubtful; see the notes after them.", "values": {"host_band_gap_eV": 2.95, "stable_charges": [3, 2, 1, 0], "transition_levels": [{"charges": "+3/+2", "above_valence_band_eV": 0.46, "below_conduction_band_eV": 2.5}, {"charges": "+2/+1", "above_valence_band_eV": 0.57, "below_conduction_band_eV": 2.38}, {"charges": "+1/0", "above_valence_band_eV": 1.1, "below_conduction_band_eV": 1.85}]}, "structure": {"origin_choice": 2, "cell": {"a": 8.925}, "sites": [["Zn", "8a", 0.125, 0.125, 0.125], ["In", "16d", 0.5, 0.5, 0.5], ["O", "32e", 0.256, 0.256, 0.256]], "relaxed_in": "r²SCAN", "starting_structure": "a calculated one from the Materials Project"}, "ground_state": {"method": "r²SCAN", "program": "our DFT code", "energy_above_hull_meV_per_atom": 33, "magnetic_order": "none"}, "notes_on_the_results": {"notes": ["Charges from +5 to −1 were calculated, in a supercell of 84 atoms whose images lie 10.9 Å apart. There, at one mean-value k-point, away from Γ, VASP relaxed 35 defect structures with PBEsol, and then, with r²SCAN, the best at each charge that the defect held. A relaxation stops, often at its first step in the second functional, once it is predicted to gain under 4 meV more in the first or 8 meV in the second, and that gain is counted. One that runs out of steps may have up to 50 meV left. The size correction (after Kumagai and Oba) uses a static permittivity of 10.5.", "As the Fermi level rises through the gap, the defect's charge goes from +3 to +2, then +1, then 0. (+3/+2) lies 0.46 eV above the valence-band top and 2.50 eV below the conduction-band bottom. (+2/+1) lies 0.57 eV above the valence-band top and 2.38 eV below the conduction-band bottom. (+1/0) lies 1.10 eV above the valence-band top and 1.85 eV below the conduction-band bottom. No negative state was found to be stable in the gap.", "Counting from the valence-band top, the study from r²SCAN's energies, in the same gap, has (+3/+2) at 0.99 eV; (+2/+1) at 1.18 eV; (+1/0) at 1.58 eV.", "At a charge of +3, with two unpaired electrons and 97% of the atoms' spin on one Mn, it has 4 O at 1.74 Å, where Zn had 4 O at 2.02 Å. At a charge of +2, with three unpaired electrons and 93% of the atoms' spin on one Mn, it has 4 O at 1.80 to 1.88 Å, where Zn had 4 O at 2.02 Å. At a charge of +1, with four unpaired electrons and 97% of the atoms' spin on one Mn, it has 4 O at 1.92 to 1.96 Å, where Zn had 4 O at 2.02 Å. At a charge of 0, with five unpaired electrons and 97% of the atoms' spin on one Mn, it has 4 O at 2.07 Å, where Zn had 4 O at 2.02 Å.", "In HSE06 some of the charge is in a band at a charge of +5, so that state is left out.", "At a charge of +3, HSE06 leaves a force of 1.0 eV/Å, net of any in the perfect cell, on an atom, so that state might gain up to some tenths of an eV by relaxing.", "The charge +2 is stable by only 0.05 eV, which is within this method's error, so it may not be stable at all. HSE06 often makes so wide a gap too narrow, by a few tenths of an eV or, in the widest, by over 2 eV, so levels may lie further from one edge or both than is given, and one just inside the true gap may be missed.", "The remaining notes are on the crystal's structure and ground state.", "Learned potentials relaxed some other structures of this formula and put them higher, and DFT didn't calculate them, so one may still be lower."]}, "run_times": {"this_property": ["Our DFT code, r²SCAN single point (14 atoms, 4×4×4 k-mesh): 4 s on 4 vCPUs (Intel Xeon 6975P-C).", "Our DFT code, HSE06 single point (14 atoms, 4×4×4 k-mesh): 18 s on 16 vCPUs (Intel Xeon).", "Our DFT code, r²SCAN single point with band energies (14 atoms, 5×5×5 k-mesh, bands at 4 k-points): 6 s on 4 vCPUs (Intel Xeon 6975P-C).", "Our DFT code, r²SCAN DFPT Γ-point phonons, permittivity and Born charges with their ground state (14 atoms, 5×5×5 k-mesh, further k-points of its own for the field's response): 2.7 min on 4 vCPUs (AMD EPYC).", "pydefect, finite-size charge corrections, 42 runs: 2 to 3 s each on 4 vCPUs (AMD EPYC), summing to 95 s.", "Its runs, timed or not, include those on the perfect crystal, and the semilocal search for the defect's structures."]}}